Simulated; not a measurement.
{"formula": "Co8Ga", "space_group": "I4/mmm", "property": "magnetic moments under pressure", "method": {"name": "r²SCAN, from cells of slightly less and more volume with the shape and atoms relaxed, at 0 K", "program": "dft", "known_error": "In our tests of r²SCAN on three strongly magnetic metals, the net moment's fall with pressure was within 12% of the measured one in two of them, but three times too small in YFe₂, and in 29 crystals whose d ln m/d ln V was 1 or more, another meta-GGA found no magnetic order in half, and typically differed by a factor of two in the rest."}, "notes": ["The remaining notes are on the crystal's structure and ground state.", "r²SCAN puts the magnetic metals Cr, Fe and Co too low in energy beside many of their compounds, so one that has been made can seem unstable, most of all where that element is among its competing phases.", "r²SCAN can give a metal moments that are too large, or that the real one lacks, and can choose the wrong order."], "structure": {"cell": {"a": 7.51, "c": 3.543}, "sites": [["Co", "8h", 0.3279, 0.3279, 0], ["Co", "8i", 0.3391, 0, 0], ["Ga", "2a", 0, 0, 0]], "relaxed_in": "r²SCAN", "starting_structure": "a calculated one from the Alexandria database"}, "values": {"log_moment_slope_with_log_volume": 0.41, "hydrostatic_bulk_modulus_GPa": 197}, "ground_state": {"method": "r²SCAN", "program": "dft", "energy_above_hull_meV_per_atom": 23, "magnetic_order": "ferromagnetic"}, "notes_on_the_results": {"notes": ["With 2% less and more volume (steps of 0.02 in ln V), and the shape and atoms relaxed, in the same magnetic order, the pressure changes by +4.13 and −3.77 GPa, which is a bulk modulus of 197 GPa. Each 1% of volume changes a by 0.32% and c by 0.36%.", "The integral of the spin density's size, which is 1.78 μB per atom, changes by −0.81% when squeezed and by +0.81% when stretched, so d ln m/d ln V is 0.41. The net moment changes by −0.099 and +0.096 μB per formula unit."]}, "run_times": {"this_property": ["r²SCAN relaxation in a fixed cell, 7 runs (9 atoms, 1,029 k-points, spin-polarised): from 17 s (1 step) to 26 s (3 steps) on 16 vCPUs (AMD EPYC), summing to 2.4 min."]}}